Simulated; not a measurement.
{"formula": "Sc6RuRh", "space_group": "I4/mmm", "property": "magnetic ground state among collinear orders", "method": {"name": "r²SCAN", "program": "dft", "known_error": "On metals with no moment on V to Ni or in an f shell in our tests, it told rightly whether a magnet has a net moment or is an antiferromagnet in 4 of 7, gave moments to 7 of 18 that have no magnetic order, and made weak magnets' moments several times too large. Its competing phases and elements may have used any of our builds. Put on one zero, their energies agreed within 0.13 meV per atom in nine of ten, but about one magnetic run in fifty ended in another state."}, "notes": ["The moments are spins alone, and a site's is that within a sphere whose radius is about 0.4 of its atom's shortest bond.", "A label such as Sc1 counts that element's sites, in the structure's order.", "The polarisation is averaged over about 0.1 eV.", "r²SCAN can give a metal moments that are too large, or that the real one lacks, and can choose the wrong order."], "caution": "Some of these results are doubtful; see the notes after them.", "structure": {"cell": {"a": 4.596, "c": 15.839}, "sites": [["Sc", "4e", 0, 0, 0.2476], ["Sc", "8g", 0, 0.5, 0.0976], ["Ru", "2a", 0, 0, 0], ["Rh", "2b", 0, 0, 0.5]], "relaxed_in": "r²SCAN", "starting_structure": "a calculated one from the Alexandria database"}, "values": {"magnetic_order": "ferromagnetic", "kind_of_order_is_decided_in_this_method": true, "net_moment_μB_per_formula_unit": 3.2, "magnetisation_T": 0.22, "site_moments_μB": {"Sc1": 0.68, "Sc2": 0.12, "Ru": 0.11, "Rh": 0.16}, "spin_polarisation_at_fermi_level_percent": 65, "list_of_orders": [{"order": "parallel spins", "energy_meV_per_magnetic_atom": 0}, {"order": "spins opposed in none of the Sc1–Sc1 pairs at 3.25 Å, none at 4.60 Å and half at 7.84 Å", "energy_meV_per_magnetic_atom": 15.7}, {"order": "spins opposed in none of the Sc1–Sc1 pairs at 3.25 Å, none at 4.60 Å and all at 7.84 Å", "energy_meV_per_magnetic_atom": 21}, {"order": "spins opposed in half of the Sc1–Sc1 pairs at 3.25 Å, half at 4.60 Å and none at 7.84 Å", "energy_meV_per_magnetic_atom": 33}]}, "ground_state": {"method": "r²SCAN", "program": "dft", "energy_above_hull_meV_per_atom": 55}, "notes_on_the_results": {"notes": ["By their coarse meshes of k-points, the list's energies can be several meV off.", "This is the lowest state found from ten collinear starts. The list's distances and energies, per magnetic atom, are from rougher runs with fewer k-points, on the structure relaxed from parallel spins. With the two compared states relaxed and with the full k-points, the best other state (spins opposed in half of the pairs at 3.25 Å, half at 4.60 Å and all at 7.84 Å) lies 5.7 meV per magnetic atom higher. The list leaves out further states, from +35 up. The atoms that count as magnetic here are 1/3 of the Sc."]}}